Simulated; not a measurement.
{"formula": "Ag2Te4O11", "space_group": "P-1", "property": "Seebeck coefficient against doping and temperature", "of": {"carriers": "electrons"}, "method": {"name": "Boltzmann equation at a constant relaxation time, on HSE06's bands with spin–orbit coupling, as our own script fitted them to its levels and r²SCAN's", "program": "The DFT code and BoltzTraP2 26.3.1", "known_error": "In our only tests with gaps over 1 eV in r²SCAN, on three oxides and TiCoSb, whose gaps reach 2.2 eV, it fell short of all 14 measured coefficients, typically by a third."}, "notes": ["BoltzTraP2 interpolated the bands from 164 k-points that symmetry leaves distinct, and misses further points near the edges by about 4 meV.", "Each mass is that of one parabolic band with as many electrons and the same conductivity or Seebeck coefficient.", "The values without an axis are for grains of all orientations side by side. In so low a symmetry the axes are the conductivity's principal ones, which are found anew at each doping and temperature.", "While one sign of carrier conducts, the coefficient depends on how the relaxation time changes with energy, and not on its length. The second set of values has scattering in proportion to the density of states, which in doped crystals missed measurements by more, nearly always falling short, and sometimes had the wrong sign.", "The highest power factor is sought among the dopings of 10¹⁷ to 10²¹ per cm³ that give the coefficient the carriers' own sign, and leave the Fermi level within 0.5 eV of the gap.", "Doping only moves the Fermi level in the static crystal's bands, which is crude at 10²¹ per cm³. Phonon drag and polarons are left out, and whether the crystal can be so doped or so heated isn't calculated.", "The remaining notes are on the crystal's structure and ground state.", "r²SCAN puts Cu's and Ag's filled d levels too high, so such a compound's gap is typically 0.8 to 1.5 eV too narrow, and can close."], "values": {"net_doping_per_cm3": [1e+18, 1e+19, 1e+20, 1e+21], "seebeck_coefficient_microvolt_per_K": {"300 K": [-508, -315, -158, -62], "600 K": [-641, -444, -256, -86], "900 K": [-689, -491, -295, -102]}, "seebeck_coefficient_with_scattering_by_density_of_states_microvolt_per_K": {"300 K": [-429, -235, -64, -3], "600 K": [-538, -340, -152, -25], "900 K": [-608, -410, -216, -60]}, "seebeck_coefficient_by_axis_microvolt_per_K": {"best conducting": {"300 K": [-516, -322, -165, -63], "600 K": [-648, -450, -261, -88], "900 K": [-693, -495, -299, -104]}, "second": {"300 K": [-501, -307, -153, -67], "600 K": [-639, -442, -255, -89], "900 K": [-690, -492, -296, -105]}, "third": {"300 K": [-500, -306, -146, -47], "600 K": [-624, -427, -239, -72], "900 K": [-673, -475, -279, -87]}}, "conductivity_over_relaxation_time_1e18_per_ohm_m_s": {"300 K": [0.028, 0.27, 2.5, 16], "600 K": [0.02, 0.19, 1.8, 13], "900 K": [0.014, 0.14, 1.4, 9.9]}, "conductivity_over_relaxation_time_by_axis_1e18_per_ohm_m_s": {"best conducting": {"300 K": [0.042, 0.41, 3.9, 28], "600 K": [0.031, 0.31, 3.0, 21], "900 K": [0.023, 0.23, 2.2, 17]}, "second": {"300 K": [0.024, 0.24, 2.1, 14], "600 K": [0.016, 0.16, 1.5, 11], "900 K": [0.012, 0.12, 1.1, 8.4]}, "third": {"300 K": [0.017, 0.17, 1.5, 7.7], "600 K": [0.011, 0.11, 0.99, 5.9], "900 K": [0.0073, 0.072, 0.68, 4.6]}}, "fermi_level_above_the_conduction_band_bottom_eV": {"300 K": [-0.08, -0.02, 0.06, 0.18], "600 K": [-0.25, -0.13, 0.0, 0.16], "900 K": [-0.44, -0.27, -0.08, 0.13]}, "conductivity_mass_in_electron_masses": {"300 K": [1.0, 1.0, 1.1, 1.7], "600 K": [1.4, 1.4, 1.5, 2.2], "900 K": [2.0, 2.0, 2.1, 2.8]}, "seebeck_mass_in_electron_masses": {"300 K": [1.1, 1.1, 1.4, 2.1], "600 K": [1.6, 1.6, 1.6, 1.5], "900 K": [1.5, 1.5, 1.5, 1.2]}, "highest_power_factor_over_relaxation_time_1e10_W_per_m_K2_s": {"300 K": 9.4, "600 K": 15, "900 K": 16}, "doping_at_that_power_factor_per_cm3": {"300 K": 4e+20, "600 K": 3e+20, "900 K": 4e+20}, "seebeck_coefficient_at_that_power_factor_microvolt_per_K": {"300 K": -102, "600 K": -168, "900 K": -190}, "gap_of_these_bands_eV": 2.78}, "structure": {"cell": {"a": 7.303, "b": 7.401, "c": 9.671, "alpha": 95.39, "beta": 93.33, "gamma": 119.51}, "sites": [["Ag", "2i", 0.0106, 0.3239, 0.1489], ["Ag", "2i", 0.2302, 0.2207, 0.4883], ["Te", "2i", -0.0041, 0.181, 0.8285], ["Te", "2i", 0.2247, 0.7145, 0.4985], ["Te", "2i", 0.4862, 0.6876, 0.8102], ["Te", "2i", 0.4892, 0.1921, 0.8135], ["O", "2i", 0.0592, 0.8013, 0.3625], ["O", "2i", 0.079, 0.4402, 0.3991], ["O", "2i", 0.2048, 0.1067, 0.7412], ["O", "2i", 0.2151, 0.5031, 0.8612], ["O", "2i", 0.2324, 0.1339, 0.235], ["O", "2i", 0.2297, 0.7325, 0.123], ["O", "2i", 0.3866, 0.8908, 0.7995], ["O", "2i", 0.3923, 0.1825, 0.9971], ["O", "2i", 0.3938, 0.5932, 0.6152], ["O", "2i", 0.4109, 0.5079, 0.1687], ["O", "2i", 0.4656, 0.8118, 0.3811]], "relaxed_in": "r²SCAN", "starting_structure": "a calculated one from the Materials Project"}, "ground_state": {"method": "r²SCAN", "program": "dft", "energy_above_hull_meV_per_atom": 0, "magnetic_order": "none"}, "notes_on_the_results": {"notes": ["The bands are r²SCAN's, corrected by a fit to HSE06's own levels at 49 k-points. Near the edges the fit misses a point that is left out of it by about 20 meV, on average.", "The bands have a gap of 2.78 eV, against a gap of 1.82 eV in r²SCAN with spin–orbit coupling.", "Within 0.3 eV of their bottom, the conduction bands have minima at the zone-boundary point k = (0.5, 0, 0) (one valley) and at a point near k = (0.18, −0.42, 0.19) (2 valleys, 0.11 eV higher). Here k is in the reciprocal axes of the conventional cell. Near the valence band's top the fit misses one of HSE06's own levels by 91 meV. Valleys with a barrier of under 15 meV between them count as one."]}, "run_times": {"this_property": ["r²SCAN+SOC single point with band energies, 7 runs (34 atoms, 24 k-points): from 42 s (bands at 7 k-points) to 2.2 min (bands at 46 k-points) on 16 vCPUs (Intel Xeon), summing to 11 min.", "Gaussian-process model of a hybrid's correction to the bands, 4 runs: 1 to 3 s each on 4 vCPUs (AMD EPYC), summing to 8 s.", "HSE06+SOC single point with band energies, 7 runs (34 atoms, 12 k-points, bands at 6 k-points, light settings): 3.3 to 4.0 min each on 32 vCPUs (Intel Xeon), summing to 25 min.", "BoltzTraP2, band interpolation and Boltzmann transport (34 atoms, 20 bands, 164 irreducible k-points): 6 s on 4 vCPUs (AMD EPYC).", "BoltzTraP2, band interpolation and search for valleys (34 atoms, 20 bands, 164 irreducible k-points): 2 s on 4 vCPUs (AMD EPYC).", "Together these used 16 vCPU-hours."]}}